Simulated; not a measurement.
{"formula": "Bi3O2F5", "space_group": "Pnma", "property": "electric field gradients and quadrupole couplings", "method": {"name": "r²SCAN", "program": "dft", "known_error": "In our tests on 74 crystals, 83 quadrupole couplings of various elements lay typically 10% from the measured ones, and within 25% four times in five, though small ones can be far off."}, "notes": ["The gradients are for atoms at rest. Vzz is the tensor's principal value of largest size. A coupling is the size of eQVzz/h, for the isotope's tabulated quadrupole moment Q (Stone, IAEA, INDC(NDS)-0833, 2021, and for Bi arXiv:2503.19488). A site's number counts its element's sites in the structure's order. The gradients are calculated with harder PAW data than usual, which can change the gradients at elements other than Bi by about a tenth.", "Spin–orbit coupling is left out, which can move the gradients at and beside Bi. In our tests it moved some heavy elements' by next to nothing, and Bi's in Bi₂Se₃ by over half.", "The remaining notes are on the crystal's structure and ground state.", "With spin–orbit coupling a gap in r²SCAN is usually too narrow, so it needn't be nearer the real one than the gap without."], "caution": "Some of these results are doubtful; see the notes after them.", "structure": {"cell": {"a": 5.547, "b": 17.622, "c": 6.014}, "sites": [["Bi", "4c", 0.2422, 0.25, 0.0405], ["Bi", "8d", 0.1965, 0.5989, 0.964], ["O", "8d", 0.0171, 0.1706, 0.2641], ["F", "4c", 0.323, 0.25, 0.5875], ["F", "8d", 0.0752, 0.02, 0.2132], ["F", "8d", 0.1566, 0.1268, 0.8487]], "relaxed_in": "r²SCAN", "starting_structure": "a calculated one from the Materials Project"}, "values": {"sites": {"Bi1": {"Vzz_1e21_V_per_m2": -15.5, "asymmetry": 0.59, "Vzz_axis": "at 38° to its shortest bond (to O)", "isotope": "209Bi", "quadrupole_coupling_size_MHz": 158, "highest_NQR_line_MHz": 25.6}, "Bi2": {"Vzz_1e21_V_per_m2": -44.8, "asymmetry": 0.85, "Vzz_axis": "towards a neighbouring O", "isotope": "209Bi", "quadrupole_coupling_size_MHz": 457, "highest_NQR_line_MHz": 71.5}, "O": {"Vzz_1e21_V_per_m2": 2.11, "asymmetry": 0.99, "isotope": "17O", "quadrupole_coupling_size_MHz": 1.31, "highest_NQR_line_MHz": 0.346}, "F1": {"Vzz_1e21_V_per_m2": -3.13, "asymmetry": 0.19}, "F2": {"Vzz_1e21_V_per_m2": -4.67, "asymmetry": 0.71}, "F3": {"Vzz_1e21_V_per_m2": 4.65, "asymmetry": 0.89}}}, "ground_state": {"method": "r²SCAN", "program": "dft", "energy_above_hull_meV_per_atom": 16, "magnetic_order": "none"}, "notes_on_the_results": {"notes": ["By Löwdin's projections, Bi1's p orbital along the axis of Vzz holds 0.52 electrons, and the two across it 0.48 each on average; Bi2's p orbital along the axis of Vzz holds 0.53 electrons, and the two across it 0.43 each on average. These counts move charge from anions to cations, so they compare only between sites with like neighbours, and to about 0.03 electron. In our tests an imbalance of under 0.2 electron followed the gradient poorly.", "Where the asymmetry is near 1, Vzz's sign and axis say little.", "The remaining notes are on the crystal's structure and ground state.", "Learned potentials relaxed some other structures of this formula and put them higher, and DFT didn't calculate them, so one may still be lower.", "The ground state's band edges weren't searched for again with spin–orbit coupling, so its gap with that may be too wide.", "Without spin–orbit coupling, a wide gap in r²SCAN of an oxide of Bi is typically within about 10% of the measured edge of absorption."]}, "run_times": {"this_property": ["r²SCAN single point with electric field gradients (40 atoms, 72 k-points, 800 eV cutoff): 73 s on 16 vCPUs (AMD EPYC).", "r²SCAN single point (40 atoms, 72 k-points): 32 s on 16 vCPUs (AMD EPYC).", "Together these used 28 vCPU-minutes."]}}